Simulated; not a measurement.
{"material": "amorphous Ta₂O₅ on monolayer WSe₂", "family": "amorphous insulators on monolayer channels", "design": {"channel": "WSe2", "host": "Ta", "guest": null, "share": 0.2, "nitrogen": 0}, "what": "one periodic stack of amorphous Ta₂O₅ and monolayer WSe₂, with two interfaces", "formula": "Ta34W12H8O89Se24", "method": "A stack is periodic, with one perfect trigonal prismatic sheet of 12 formula units between the two faces of a film of the insulator. The film was melted and quenched alone by the learned potential PET-MAD, with every mass set to 25 u, and four hydrogens on each face, which extra anions balance (two H₂O in an oxide). Restraints kept it within 21 Å, the anions apart, and each hydrogen on an anion near its face. That potential, with D3's dispersion, laid the sheet on the film and set the stack's height. Then r²SCAN+rVV10 relaxed its atoms for up to about eight steps at Γ, and r²SCAN at one other k-point lined up the sheet and the film's middle by the potentials at their atoms. The insulator's edges are medians over 6 cells of the glass alone, which PET-MAD quenched and r²SCAN relaxed. They are from PBE0 with 1/ε∞ of exact exchange, in one snapshot of PET-MAD's zero-point and 300 K vibrations. The sheet is cut from the 2H crystal, as r²SCAN+rVV10 relaxes that. Its edges are the free sheet's in HSE06, each moved as spin–orbit coupling moves r²SCAN's. The code is our DFT code, but for the crystal, the spin–orbit shifts and the glass's ε∞, which are VASP's.", "check_against_measurements": {"summary": "This method failed its check, against 20 barriers for holes by photoemission on MoS₂ and WS₂ of one or more layers. A change of insulator was 1.31 eV off (root mean square), where 0.5 was allowed and predicting no change gives 1.28. The values were 1.0 eV off, and the worst, one each of TiO₂ and ZnO, 2.5 eV. Three changes of channel on silica were 0.95 eV off, against 0.57. Six conduction edges by internal photoemission were from 0.4 eV too low to 1.4 eV too high. These figures are from before hydrogen was tethered to the anions in the melt. The channel's gap, which the barrier for electrons subtracts, is unchecked, as are the density, the permittivity and the bonds.", "properties": {}}, "caveats": ["The barriers rest on the dipoles of the film's faces, which the potential and the assumed amount of hydrogen set, and the standard errors leave that out. The potential feels no long-range field, and nothing keeps a film unpolarised. So a stack's barriers are for the film's middle, between faces whose own can differ by 2 eV. An insulator that is grown on a sheet may meet it quite differently, and its screening of the sheet's gap isn't included.", "A stack has a gap if r²SCAN gives it over 0.3 eV at its one k-point. The others are averaged in, and the mean is unsound if they are the majority.", "By our own rule, a cell is partly crystallised if its cations' strongest Bragg peak is over half a perfect crystal's. Glassy ones have 0.15 to 0.4 of it, and some lie between.", "The hybrid's gaps of these glasses can miss those of real films by about 2 eV either way. Silica's is 9.9 eV against a measured 8.9 (Afanas'ev and Stesmans, 2000).", "The quick quench leaves defects in some films, such as molecules of water, or silicon with under four anions."], "this_stack": {"electron_barrier_ev": 0.231, "hole_barrier_ev": 3.685, "r2scan_gap_at_one_k_point_ev": 1.423}, "mean_of_all_stacks": {"electron_barrier_ev": 0.277, "hole_barrier_ev": 3.639, "percent_with_a_gap": 100.0}, "partly_crystallised": false, "strongest_bragg_peak_of_the_cations": 0.269, "closest_pair_across_without_hydrogen": {"atoms": "Se–O", "angstrom": 2.98}, "hydrogens_on_no_anion": 0, "quench_ps": 13.8, "structure_from_learned_potential": {"lattice_angstrom": [[11.424, 0.0, 0.0], [-5.712, 9.894, 0.0], [0.0, 0.0, 27.976]], "sites_fractional": [["W", 0.1519, 0.6478, 0.0559], ["Se", 0.8184, 0.3147, 0.9964], ["Se", 0.8191, 0.3151, 0.1153], ["W", 0.3191, 0.9811, 0.0563], ["Se", 0.9857, 0.648, 0.9962], ["Se", 0.986, 0.648, 0.1156], ["W", 0.1513, 0.1473, 0.0569], ["Se", 0.8192, 0.8139, 0.9966], ["Se", 0.8197, 0.8153, 0.1155], ["W", 0.3184, 0.482, 0.0568], ["Se", 0.9863, 0.1481, 0.9967], ["Se", 0.9841, 0.1483, 0.1156], ["W", 0.4857, 0.8147, 0.0561], ["Se", 0.1532, 0.4815, 0.9965], ["Se", 0.1506, 0.4807, 0.1153], ["W", 0.4857, 0.3142, 0.0568], ["Se", 0.1531, 0.9821, 0.9969], ["Se", 0.1522, 0.9806, 0.1158], ["W", 0.6529, 0.6482, 0.0565], ["Se", 0.318, 0.3145, 0.9986], ["Se", 0.3186, 0.3148, 0.1162], ["W", 0.819, 0.9809, 0.0558], ["Se", 0.4859, 0.6479, 0.9975], ["Se", 0.4858, 0.6487, 0.1159], ["W", 0.6526, 0.1477, 0.0563], ["Se", 0.3193, 0.815, 0.9966], ["Se", 0.3187, 0.8141, 0.1154], ["W", 0.8196, 0.4819, 0.0559], ["Se", 0.4861, 0.1482, 0.9975], ["Se", 0.4861, 0.1475, 0.1158], ["W", 0.9861, 0.8143, 0.0561], ["Se", 0.6511, 0.4804, 0.9971], ["Se", 0.653, 0.4814, 0.1158], ["W", 0.9851, 0.315, 0.0557], ["Se", 0.6523, 0.9814, 0.9965], ["Se", 0.6526, 0.9803, 0.1149], ["O", 0.5337, 0.8673, 0.7549], ["Ta", 0.6256, 0.8102, 0.3267], ["Ta", 0.8667, 0.8013, 0.6437], ["O", 0.2898, 0.386, 0.3413], ["O", 0.7565, 0.1962, 0.2958], ["Ta", 0.4652, 0.9429, 0.418], ["O", 0.7832, 0.2627, 0.862], ["O", 0.493, 0.1344, 0.2786], ["O", 0.5082, 0.1564, 0.533], ["O", 0.8734, 0.9807, 0.4771], ["Ta", 0.8788, 0.3705, 0.3157], ["O", 0.0468, 0.9074, 0.6306], ["O", 0.9363, 0.7589, 0.3047], ["O", 0.0049, 0.0776, 0.7155], ["O", 0.9801, 0.7981, 0.7892], ["O", 0.0683, 0.1655, 0.3902], ["O", 0.2924, 0.9477, 0.5829], ["O", 0.4814, 0.1838, 0.7258], ["O", 0.1379, 0.0306, 0.7914], ["O", 0.986, 0.8859, 0.416], ["O", 0.9195, 0.099, 0.8029], ["O", 0.8204, 0.7252, 0.5816], ["O", 0.4568, 0.7149, 0.8585], ["O", 0.3184, 0.3963, 0.5465], ["Ta", 0.7866, 0.5958, 0.3284], ["O", 0.8109, 0.1063, 0.4131], ["Ta", 0.3224, 0.7204, 0.2669], ["O", 0.2945, 0.8479, 0.3871], ["O", 0.442, 0.2859, 0.4307], ["Ta", 0.0902, 0.258, 0.6887], ["O", 0.28, 0.1608, 0.5075], ["Ta", 0.7013, 0.9112, 0.5068], ["Ta", 0.8394, 0.2674, 0.4394], ["O", 0.2557, 0.2695, 0.7262], ["O", 0.5576, 0.5639, 0.5857], ["O", 0.2077, 0.4987, 0.824], ["Ta", 0.9421, 0.6788, 0.7303], ["O", 0.1161, 0.8145, 0.8718], ["O", 0.5051, 0.6072, 0.7927], ["O", 0.2258, 0.2993, 0.6388], ["O", 0.2681, 0.3885, 0.4436], ["O", 0.0269, 0.567, 0.7123], ["O", 0.3185, 0.0439, 0.8498], ["O", 0.9311, 0.3998, 0.7958], ["O", 0.9234, 0.1667, 0.6486], ["O", 0.8109, 0.5342, 0.7717], ["Ta", 0.612, 0.3252, 0.4128], ["O", 0.6668, 0.9307, 0.2783], ["O", 0.5396, 0.8649, 0.373], ["Ta", 0.6909, 0.2631, 0.5439], ["O", 0.6012, 0.3239, 0.8267], ["O", 0.5419, 0.1232, 0.4028], ["Ta", 0.9149, 0.0123, 0.409], ["O", 0.6667, 0.131, 0.2011], ["Ta", 0.748, 0.0514, 0.6325], ["O", 0.4412, 0.6853, 0.2996], ["O", 0.7249, 0.4404, 0.5566], ["Ta", 0.9984, 0.7804, 0.4642], ["O", 0.7657, 0.8428, 0.7928], ["O", 0.6531, 0.736, 0.5114], ["O", 0.1288, 0.6919, 0.7944], ["O", 0.1171, 0.8904, 0.5099], ["O", 0.6723, 0.1377, 0.7705], ["O", 0.7961, 0.9031, 0.3617], ["O", 0.6581, 0.9661, 0.8446], ["Ta", 0.3774, 0.2451, 0.6915], ["O", 0.0185, 0.3523, 0.3392], ["O", 0.1944, 0.7255, 0.306], ["Ta", 0.9569, 0.9643, 0.7688], ["Ta", 0.6055, 0.065, 0.2572], ["O", 0.0664, 0.6807, 0.4352], ["O", 0.72, 0.1979, 0.5996], ["O", 0.9678, 0.4476, 0.2543], ["Ta", 0.1429, 0.6706, 0.3741], ["Ta", 0.7789, 0.1352, 0.819], ["Ta", 0.3133, 0.0174, 0.5233], ["O", 0.6927, 0.5022, 0.3865], ["O", 0.7644, 0.8919, 0.6442], ["O", 0.4313, 0.8871, 0.2406], ["Ta", 0.69, 0.5882, 0.5404], ["O", 0.3498, 0.9401, 0.7749], ["Ta", 0.1704, 0.3683, 0.3828], ["Ta", 0.2115, 0.8983, 0.6502], ["O", 0.1232, 0.8326, 0.711], ["O", 0.7105, 0.3414, 0.4672], ["O", 0.3781, 0.9316, 0.6794], ["Ta", 0.3781, 0.4556, 0.6098], ["O", 0.5753, 0.9171, 0.4661], ["O", 0.2655, 0.6102, 0.7259], ["O", 0.0773, 0.3525, 0.7397], ["O", 0.851, 0.6353, 0.6701], ["O", 0.3625, 0.9367, 0.4748], ["O", 0.2222, 0.5869, 0.2215], ["O", 0.7776, 0.3219, 0.3809], ["O", 0.4789, 0.3998, 0.6541], ["Ta", 0.592, 0.8039, 0.8032], ["O", 0.9561, 0.5676, 0.3495], ["O", 0.0811, 0.4133, 0.6509], ["Ta", 0.4205, 0.2313, 0.8497], ["O", 0.3406, 0.3306, 0.8244], ["Ta", 0.3679, 0.5052, 0.8373], ["O", 0.871, 0.5577, 0.873], ["O", 0.5457, 0.4696, 0.4955], ["Ta", 0.1801, 0.8876, 0.8078], ["O", 0.6682, 0.6651, 0.3171], ["O", 0.6921, 0.97, 0.5672], ["Ta", 0.1101, 0.527, 0.7702], ["Ta", 0.4976, 0.0184, 0.7311], ["Ta", 0.7957, 0.4264, 0.8257], ["O", 0.0169, 0.3724, 0.4384], ["O", 0.4384, 0.2794, 0.9102], ["O", 0.1609, 0.7157, 0.6299], ["O", 0.6377, 0.0406, 0.6815], ["O", 0.7475, 0.4485, 0.2922], ["O", 0.8336, 0.6578, 0.4881], ["O", 0.7932, 0.2037, 0.5052], ["O", 0.3403, 0.589, 0.6303], ["Ta", 0.3627, 0.344, 0.4861], ["O", 0.4018, 0.4918, 0.9027], ["O", 0.2874, 0.0967, 0.6539], ["Ta", 0.1881, 0.5896, 0.6645], ["O", 0.8829, 0.8225, 0.7166], ["O", 0.2175, 0.5671, 0.3839], ["H", 0.0259, 0.7741, 0.2987], ["H", 0.5202, 0.2289, 0.2782], ["H", 0.1268, 0.5198, 0.2297], ["H", 0.9155, 0.4673, 0.232], ["H", 0.4568, 0.7549, 0.8887], ["H", 0.159, 0.8768, 0.8978], ["H", 0.9521, 0.6482, 0.8735], ["H", 0.415, 0.4161, 0.9126]]}, "structure_after_r2scan": {"lattice_angstrom": [[11.424, 0.0, 0.0], [-5.712, 9.894, 0.0], [0.0, 0.0, 27.976]], "sites_fractional": [["W", 0.1171, 0.6428, 0.0551], ["Se", 0.7829, 0.3094, 0.9952], ["Se", 0.7853, 0.3114, 0.1146], ["W", 0.2844, 0.9766, 0.0559], ["Se", 0.9512, 0.6438, 0.9954], ["Se", 0.9507, 0.6429, 0.1148], ["W", 0.1169, 0.1431, 0.0557], ["Se", 0.784, 0.8094, 0.9955], ["Se", 0.7845, 0.8101, 0.1151], ["W", 0.2839, 0.4769, 0.0557], ["Se", 0.9508, 0.1426, 0.9954], ["Se", 0.9498, 0.1436, 0.1149], ["W", 0.4509, 0.8104, 0.0559], ["Se", 0.1181, 0.4767, 0.9952], ["Se", 0.1154, 0.4752, 0.1145], ["W", 0.4507, 0.3093, 0.0556], ["Se", 0.1184, 0.9771, 0.9959], ["Se", 0.1172, 0.9765, 0.1153], ["W", 0.6176, 0.6435, 0.0555], ["Se", 0.2836, 0.3097, 0.9966], ["Se", 0.284, 0.3098, 0.1154], ["W", 0.784, 0.9762, 0.0552], ["Se", 0.4509, 0.6449, 0.9965], ["Se", 0.451, 0.6434, 0.1155], ["W", 0.6179, 0.1431, 0.0558], ["Se", 0.2846, 0.8104, 0.9959], ["Se", 0.2832, 0.8089, 0.1154], ["W", 0.7843, 0.4769, 0.0549], ["Se", 0.4511, 0.1421, 0.9965], ["Se", 0.4515, 0.1431, 0.1157], ["W", 0.951, 0.8099, 0.0553], ["Se", 0.6165, 0.4764, 0.9957], ["Se", 0.618, 0.4766, 0.115], ["W", 0.9503, 0.3097, 0.0546], ["Se", 0.6171, 0.9765, 0.9958], ["Se", 0.6179, 0.9759, 0.1151], ["O", 0.5501, 0.8764, 0.7544], ["Ta", 0.6332, 0.81, 0.325], ["Ta", 0.8792, 0.8006, 0.6457], ["O", 0.2977, 0.3885, 0.3439], ["O", 0.7671, 0.195, 0.2976], ["Ta", 0.4741, 0.9423, 0.4181], ["O", 0.7901, 0.2679, 0.8633], ["O", 0.4973, 0.127, 0.2892], ["O", 0.5157, 0.1578, 0.5349], ["O", 0.8762, 0.9771, 0.4762], ["Ta", 0.8874, 0.3708, 0.3149], ["O", 0.0585, 0.9091, 0.6324], ["O", 0.9489, 0.7658, 0.3091], ["O", 0.0098, 0.076, 0.7139], ["O", 0.9913, 0.8057, 0.7912], ["O", 0.0756, 0.1665, 0.391], ["O", 0.3004, 0.9449, 0.5827], ["O", 0.4848, 0.1832, 0.7265], ["O", 0.152, 0.0379, 0.789], ["O", 0.9945, 0.8862, 0.4159], ["O", 0.934, 0.1065, 0.8022], ["O", 0.8323, 0.7245, 0.5831], ["O", 0.4657, 0.7281, 0.8579], ["O", 0.3316, 0.4022, 0.5481], ["Ta", 0.7972, 0.5978, 0.3297], ["O", 0.8155, 0.1033, 0.412], ["Ta", 0.3313, 0.7173, 0.265], ["O", 0.3042, 0.8496, 0.3868], ["O", 0.4506, 0.2872, 0.4317], ["Ta", 0.0992, 0.2568, 0.6877], ["O", 0.2898, 0.1637, 0.5094], ["Ta", 0.7059, 0.9071, 0.5069], ["Ta", 0.8426, 0.2635, 0.4383], ["O", 0.2592, 0.2679, 0.727], ["O", 0.5705, 0.5605, 0.587], ["O", 0.2159, 0.5069, 0.8228], ["Ta", 0.9597, 0.6844, 0.7333], ["O", 0.1392, 0.8142, 0.869], ["O", 0.5183, 0.6189, 0.7934], ["O", 0.2423, 0.297, 0.6396], ["O", 0.2767, 0.3902, 0.4456], ["O", 0.0369, 0.5634, 0.7101], ["O", 0.3298, 0.0516, 0.8467], ["O", 0.9343, 0.3896, 0.7961], ["O", 0.9357, 0.1665, 0.6455], ["O", 0.8274, 0.5371, 0.7723], ["Ta", 0.6213, 0.329, 0.4136], ["O", 0.6768, 0.9315, 0.277], ["O", 0.5494, 0.8693, 0.3707], ["Ta", 0.6989, 0.2616, 0.5441], ["O", 0.6125, 0.3379, 0.8287], ["O", 0.5552, 0.1247, 0.4066], ["Ta", 0.9216, 0.0106, 0.4083], ["O", 0.6603, 0.1412, 0.2051], ["Ta", 0.7586, 0.0497, 0.6324], ["O", 0.4507, 0.684, 0.2983], ["O", 0.7381, 0.4412, 0.5572], ["Ta", 0.0079, 0.782, 0.4643], ["O", 0.7792, 0.8493, 0.7944], ["O", 0.663, 0.7341, 0.5135], ["O", 0.12, 0.6871, 0.7891], ["O", 0.1257, 0.8941, 0.5097], ["O", 0.6837, 0.1474, 0.7699], ["O", 0.8039, 0.9025, 0.361], ["O", 0.6773, 0.982, 0.8428], ["Ta", 0.3836, 0.2484, 0.6917], ["O", 0.0282, 0.357, 0.3411], ["O", 0.2042, 0.7173, 0.3062], ["Ta", 0.9675, 0.9697, 0.7694], ["Ta", 0.6088, 0.0652, 0.26], ["O", 0.0772, 0.6836, 0.4355], ["O", 0.7312, 0.1972, 0.5991], ["O", 0.9725, 0.4387, 0.253], ["Ta", 0.1525, 0.6708, 0.3743], ["Ta", 0.7982, 0.1527, 0.8173], ["Ta", 0.3212, 0.0178, 0.5236], ["O", 0.7054, 0.5084, 0.3885], ["O", 0.7753, 0.8913, 0.6457], ["O", 0.4395, 0.8871, 0.241], ["Ta", 0.7038, 0.5881, 0.5416], ["O", 0.3615, 0.9372, 0.7742], ["Ta", 0.1772, 0.3689, 0.3851], ["Ta", 0.2259, 0.9019, 0.6508], ["O", 0.1404, 0.8402, 0.7128], ["O", 0.7194, 0.3448, 0.4678], ["O", 0.3932, 0.9355, 0.679], ["Ta", 0.3921, 0.4613, 0.612], ["O", 0.5757, 0.9029, 0.4654], ["O", 0.2726, 0.6037, 0.727], ["O", 0.0763, 0.3476, 0.7377], ["O", 0.8698, 0.639, 0.6717], ["O", 0.3718, 0.9396, 0.475], ["O", 0.2377, 0.5848, 0.2188], ["O", 0.7835, 0.3229, 0.381], ["O", 0.4919, 0.4098, 0.6587], ["Ta", 0.6065, 0.8161, 0.8043], ["O", 0.9659, 0.5678, 0.3503], ["O", 0.0979, 0.4131, 0.6481], ["Ta", 0.4281, 0.2403, 0.8488], ["O", 0.3521, 0.343, 0.8232], ["Ta", 0.3801, 0.5171, 0.8371], ["O", 0.8875, 0.5643, 0.8734], ["O", 0.5564, 0.469, 0.4974], ["Ta", 0.1941, 0.8956, 0.8059], ["O", 0.6782, 0.6654, 0.3167], ["O", 0.7014, 0.9681, 0.5674], ["Ta", 0.1134, 0.5228, 0.7698], ["Ta", 0.5114, 0.0244, 0.7311], ["Ta", 0.8056, 0.4303, 0.8278], ["O", 0.02, 0.3676, 0.4404], ["O", 0.4366, 0.2832, 0.9091], ["O", 0.1759, 0.719, 0.6312], ["O", 0.6522, 0.0464, 0.6817], ["O", 0.7589, 0.4504, 0.2939], ["O", 0.8434, 0.6597, 0.4887], ["O", 0.7892, 0.1927, 0.5033], ["O", 0.3562, 0.5949, 0.6323], ["Ta", 0.3725, 0.3464, 0.4881], ["O", 0.4186, 0.5045, 0.9016], ["O", 0.3036, 0.0997, 0.6529], ["Ta", 0.1962, 0.5881, 0.6656], ["O", 0.8945, 0.8213, 0.7185], ["O", 0.2264, 0.5684, 0.3877], ["H", 0.0326, 0.7746, 0.2978], ["H", 0.4707, 0.1846, 0.2729], ["H", 0.1426, 0.517, 0.225], ["H", 0.9135, 0.4291, 0.2266], ["H", 0.4673, 0.764, 0.8892], ["H", 0.1896, 0.8708, 0.8957], ["H", 0.9713, 0.6531, 0.8732], ["H", 0.4219, 0.4235, 0.9124]]}, "definitions": "The barrier for holes is the channel's valence edge less the insulator's, and that for electrons is the insulator's conduction edge less the channel's. By our own rule, the glass's valence edge passes over one filled level for every 20 anions, which in oxides usually puts it 0.2 to 0.7 eV under the highest, and with nitrogen can put it further. Its conduction edge passes over up to as many empty levels that are spread over fewer than ten atoms.", "run_times": ["r²SCAN and HSE06 on the channel in our DFT code, 2 runs (3 to 12 atoms): 24 to 45 s each on 16 vCPUs (AMD EPYC, Intel Xeon).", "melt, quench and vibrations of the glass with PET-MAD, 6 runs (98 atoms): 900 to 1,981 s each on 4 vCPUs (AMD EPYC, Intel Xeon).", "r²SCAN relaxation of the glass in our DFT code, 6 runs (98 atoms): 135 to 507 s each on 16 vCPUs (AMD EPYC, Intel Xeon).", "levels of the glass in our DFT code, once with HSE06 and twice with dielectric-dependent PBE0, 6 runs (98 atoms): 205 to 414 s each on 16 vCPUs (AMD EPYC).", "melt and quench of the film with PET-MAD, 16 runs (131 atoms): 1,099 to 2,170 s each on 4 vCPUs (AMD EPYC, Intel Xeon).", "relaxation of the sheet on the film with PET-MAD and D3, 16 runs (167 atoms): 365 to 688 s each on 4 vCPUs (AMD EPYC).", "r²SCAN+rVV10 relaxation of the stack in our DFT code, 16 runs (167 atoms): 73 to 326 s each on 16 vCPUs (AMD EPYC, Intel Xeon)."]}